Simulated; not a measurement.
{"formula": "AgCoF6", "space_group": "P-1", "property": "band gap and magnetic moments under pressure", "method": {"name": "r²SCAN+U+rVV10 (U = 2.3 eV on Co), from cells of slightly less and more volume with the shape and atoms relaxed, at 0 K", "program": "dft", "known_error": "In our tests of r²SCAN on nine mostly stiff crystals without moments, the gap's dE/d ln V was on average 1.0 eV from the measured one and its dE/dP 7 meV per GPa, though a soft crystal's error per GPa can be many times that, and those tests say nothing of a magnet's slopes."}, "notes": ["The remaining notes are on the crystal's structure and ground state.", "In our tests on five chlorides and bromides, the gap in r²SCAN with a U was up to 1.5 eV too narrow. We have tested no fluoride, whose gap may be several eV too narrow.", "r²SCAN+U+rVV10 can choose the wrong magnetic order, or give one to a crystal that really has none."], "caution": "Some of these results are doubtful; see the notes after them.", "structure": {"cell": {"a": 4.846, "b": 4.898, "c": 5.343, "alpha": 64.71, "beta": 89.09, "gamma": 63.6}, "sites": [["Ag", "1a", 0, 0, 0], ["Co", "1f", 0.5, 0, 0.5], ["F", "2i", 0.1056, 0.1456, 0.2536], ["F", "2i", 0.2424, 0.1749, 0.7477], ["F", "2i", 0.456, 0.4161, 0.2861]], "relaxed_in": "r²SCAN+U+rVV10 (U = 2.3 eV on Co)", "starting_structure": "a calculated one, made by putting other elements into a structure from the Materials Project or the Crystallography Open Database and relaxing it with the learned potential PET-OMat"}, "values": {"gap_slope_with_pressure_meV_per_GPa": -17.7, "gap_slope_with_log_volume_eV": 0.63, "least_direct_gap_slope_with_log_volume_eV": 0.63, "log_moment_slope_with_log_volume": -0.01, "hydrostatic_bulk_modulus_GPa": 35.5}, "ground_state": {"method": "r²SCAN+U+rVV10", "program": "dft", "energy_above_hull_meV_per_atom": 14, "band_gap_eV": 0.87, "magnetic_order": "antiferromagnetic"}, "notes_on_the_results": {"notes": ["With 2% less and more volume (steps of 0.02 in ln V), and the shape and atoms relaxed, in the same magnetic order, the pressure changes by +0.76 and −0.65 GPa, which is a bulk modulus of 35.5 GPa. Each 1% of volume changes a by 0.27%, b by 0.65% and c by 0.19%, and the angles too.", "The r²SCAN+U+rVV10 gap changes by −12 meV when squeezed and by +13 meV when stretched, so dE/d ln V is 0.63 eV and dE/dP is −17.7 meV per GPa.", "The gap stays direct, so the least direct gap has nearly the same slope.", "The integral of the spin density's size, which is 0.50 μB per atom, changes by +0.02% when squeezed and by −0.03% when stretched, so d ln m/d ln V is −0.01.", "A slope of under 1 eV in the volume is within the method's error, so even its sign is unsure."]}, "run_times": {"this_property": ["r²SCAN+U+rVV10 relaxation in a fixed cell, 11 runs (16 atoms, 210 k-points, spin-polarised): from 30 s (2 steps) to 74 s (5 steps) on 16 vCPUs (AMD EPYC), summing to 8.8 min.", "r²SCAN+U+rVV10 single point with band energies, 3 runs (16 atoms, 210 k-points, spin-polarised): from 27 s (bands at 74 k-points) to 33 s (bands at 82 k-points) on 16 vCPUs (AMD EPYC), summing to 90 s.", "Together these used 2.8 vCPU-hours."]}}